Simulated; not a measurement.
{"formula": "InAs", "space_group": "Fm-3m", "property": "surface energy and work function", "of": {"face": "(1 1 1)", "termination": "half a plane of As, with In at 1.64 Å beneath it as cut"}, "method": {"name": "r²SCAN on a slab", "program": "dft", "known_error": "In our r²SCAN tests, work functions were 0.2 eV too low on average and up to 0.7 (37 faces of 16 crystals), and five elements' mean surface energies within 21% of measurement; compounds' are untested."}, "notes": ["The surface stress is rough: in our test on one face of a metal, it went from 0.8 to 1.9 N/m with the mesh and the thickness.", "The cut leaves half of one plane on each side, and a face that ends in a whole plane can have very different values.", "The cut breaks 21.4 In–As (2.84 Å) bonds per nm², for the two new faces together.", "The slab is bare and stoichiometric. A learned potential (PET-OMat) chose its cut and starting positions, from which r²SCAN relaxed it, with its middle held. A reconstruction may have been missed, and no other thickness was tried.", "The remaining notes are on the crystal's structure and ground state.", "A real form can lie above another if it is made at high pressure or temperature. DFT can also misrank two forms, as r²SCAN puts rutile above anatase, and hcp Co above bcc."], "caution": "Some of these results are doubtful; see the notes after them.", "structure": {"cell": {"a": 5.685}, "sites": [["In", "4a", 0, 0, 0], ["As", "4b", 0.5, 0.5, 0.5]], "relaxed_in": "r²SCAN", "starting_structure": "a calculated one from the Materials Project", "slab": {"atoms": 20, "thickness_A": 16.4, "surface_cell": {"a": 4.02, "b": 6.96, "gamma": 90.0}}}, "values": {"surface_energy_J_per_m2": 0.58, "work_function_eV": 5.14, "tensile_surface_stress_averaged_over_directions_N_per_m": 0.4, "outer_atoms_move_out_from_slab_middle_A": {"As": 0.04}}, "measured": ["Measured on InAs (F-43m): surface energy 0.43 J/m² (single crystal, (110) face, indentation).", "Measured on InAs (F-43m): work function 5.07 eV.", "Measured on InAs (F-43m): work function 4.55 eV (300 K, photoelectric emission).", "Measured on InAs (zincblende, F-43m): work function 4.55 eV."], "ground_state": {"method": "r²SCAN", "program": "dft", "energy_above_hull_meV_per_atom": 241, "magnetic_order": "none"}, "notes_on_the_results": {"notes": ["Relaxed in a learned potential, the crystal itself gains a little by distorting, which may have lowered this surface energy by up to 0.04 J/m².", "The final run, on a finer mesh than the relaxation's, leaves forces of up to 0.09 eV/Å, so the moves are rough.", "The remaining notes are on the crystal's structure and ground state.", "The crystal lies 241 meV per atom above another structure of this formula, a measured one (COD 1537448) in space group F-43m."]}, "run_times": {"this_property": ["The learned potential PET-OMat, first guess at the structure, which DFT may not use (2 atoms): 12 s on 4 vCPUs (AMD EPYC).", "The learned potential PET-OMat, screening and relaxations of candidate slabs, 3 runs (at most 112 atoms): from 45 s (1 face) to 84 s (7 faces) on 16 vCPUs (AMD EPYC), summing to 3.0 min.", "r²SCAN relaxation in a fixed cell, 2 runs (cell with vacuum): 12 s (10 atoms, 81 k-points, 4 steps) and 2.0 min (32 atoms, 35 k-points, 5 steps) on 4 vCPUs (Intel Xeon 6975P-C).", "r²SCAN relaxation in a fixed cell, 2 runs (cell with vacuum, 5 steps): 16 s (16 atoms, 63 k-points) and 24 s (20 atoms, 54 k-points) on 16 vCPUs (AMD EPYC).", "r²SCAN single point, 6 runs: from 18 s (10 atoms, 196 k-points, cell with vacuum) to 3.4 min (32 atoms, 70 k-points, cell with vacuum) on 4 vCPUs, summing to 7.4 min.", "r²SCAN single point, 2 runs (cell with vacuum): 15 s (16 atoms, 140 k-points) and 42 s (20 atoms, 112 k-points) on 16 vCPUs.", "Together these used 1.9 vCPU-hours.", "These runs were for 4 cuts of its faces together."]}}